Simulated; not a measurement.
{"formula": "Ag3Co(CN)6", "space_group": "P-31m", "property": "relaxed structure and formation energy", "method": {"name": "r²SCAN", "program": "dft", "known_error": "On compounds other than oxides and halides in our tests, it missed measured formation enthalpies by 0.06 eV per atom and volumes by 1.6% on average. Its competing phases and elements may have used one too. Put on one zero, their energies agreed within 0.13 meV per atom in nine of ten, but about one magnetic run in fifty ended in another state."}, "notes": ["A learned potential took the relaxation's first steps, and DFT finished it. No distortion of lower symmetry was looked for, except any that an order of spins or orbitals brings, so the crystal may be unstable against one.", "The hull is built from a list of measured and predicted phases of these elements, in the same method. Most of those were relaxed by a learned potential and then loosely by DFT, which in a few left the potential's cell as it was.", "In our tests the cohesive energies of 22 transition metals missed by 0.4 eV per atom on average, and a compound carries its elements' errors in proportion.", "Our list of phases has no other structure of this formula, so none was compared.", "The gap in r²SCAN is typically 20 to 30% too narrow, by our tests."], "caution": "Some of these results are doubtful; see the notes after them.", "values": {"formation_energy_eV_per_atom": 0.364, "energy_above_hull_meV_per_atom": 370, "cohesive_energy_eV_per_atom": 5.12, "band_gap_eV": 3.49, "gap_is_direct": false, "least_direct_gap_eV": 3.67, "density_g_per_cm3": 3.14, "volume_Å3_per_atom": 17.78, "magnetic_order": "none", "dimensions_of_bonding": 3, "is_polar": false, "nearest_neighbours_Å": {"C–N": 1.16, "Co–C": 1.87, "Ag–N": 2.03}, "neighbours": {"Ag": "2 N at 2.03 Å (180° apart)", "Co": "6 C at 1.87 Å [CoC₆ octahedron, angles 87 to 93°]", "C": "1 N at 1.16 Å and 1 Co at 1.87 Å (N–C–Co 173°)", "N": "1 C at 1.16 Å and 1 Ag at 2.03 Å (C–N–Ag 165°)"}, "shortest_distances_of_other_pairs_Å": {"Ag–Ag": 3.33}, "lowest_mixture_of_other_formulas": [{"formula": "N2", "space_group": "Pa-3", "share_of_atoms": 0.375, "formation_energy_eV_per_atom": -0.016, "structure_is_from": "the Materials Project"}, {"formula": "C", "share_of_atoms": 0.375}, {"formula": "Ag", "share_of_atoms": 0.188}, {"formula": "Co", "share_of_atoms": 0.062}], "energy_above_that_mixture_meV_per_atom": 370}, "structure": {"cell": {"a": 6.658, "c": 7.411}, "sites": [["Ag", "3f", 0.5, 0, 0], ["Co", "1b", 0, 0, 0.5], ["C", "6k", 0.2218, 0, 0.3462], ["N", "6k", 0.3455, 0, 0.2366]], "relaxed_in": "r²SCAN", "before_relaxation": {"source": "a calculated one from the Materials Project", "space_group": "P-31m", "cell": {"a": 7.489, "c": 6.806}, "sites": [["Ag", "3f", 0.5, 0, 0], ["Co", "1b", 0, 0, 0.5], ["C", "6k", 0.201, 0, 0.3368], ["N", "6k", 0.321, 0, 0.2269]]}}, "notes_on_the_results": {"notes": ["The crystal's relaxation moved far from the starting structure.", "The formation energy is relative to fcc Ag, ferromagnetic fcc Co (lower in r²SCAN than its usual form), graphite and N₂ molecules.", "No moments survive from a start with parallel spins.", "The band gap is indirect, from A to L. The least direct gap lies at L."]}, "run_times": {"relaxation_and_ground_state": ["r²SCAN single point, 3 runs (16 atoms): from 15 s (150 k-points) to 17 s (4×4×4 k-mesh, spin-polarised) on 4 vCPUs (AMD EPYC), summing to 48 s.", "r²SCAN relaxation (16 atoms, 4×4×4 k-mesh, 8 steps): 10 s on 16 vCPUs (AMD EPYC).", "r²SCAN relaxation (16 atoms, 48 k-points, 2 steps): 10 s on 4 vCPUs (AMD EPYC).", "r²SCAN single point with band energies (16 atoms, 48 k-points, bands at 55 k-points): 8 s on 16 vCPUs (AMD EPYC).", "r²SCAN single point with band energies (16 atoms, 48 k-points, bands at 22 k-points): 12 s on 4 vCPUs (AMD EPYC).", "Together these used 9.5 vCPU-minutes."]}}